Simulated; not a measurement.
{"formula": "C15H10BrClO2S", "space_group": "P-1", "property": "orbital make-up of the electronic states", "method": {"name": "r²SCAN+rVV10, with Löwdin's projections of the states", "program": "our DFT code", "known_error": "In our tests on 61 crystals, our DFT code and VASP agreed within 0.05 eV on a centre and 1 point on a share nine times in ten, but another choice of orbitals often changes a share by 10 to 60% of itself, and typically moves a centre by 0.1 eV, or by 0.3 for an early metal's d and 0.7 for a metal's p."}, "notes": ["Our DFT code projects the states on free atoms' orbitals, made orthogonal by Löwdin's method, and our own script averages over energy, so counts and shares are approximate.", "A shell's centre is the mean energy of the middle 80% of its filled states, over all its element's atoms, and its marks are the means around their 10% and 90% points. Its count includes its share of the bonds, so a formally empty shell has one too.", "What a shell has below the lowest energy that is counted, as in the 2s bands of N, O and F, is left out, so its count can be short.", "Energies are from the valence-band top, and states are counted down to −12 eV. A shell may have gaps between its marks, so its centre is a mean and needn't be a level. Weight in a distant band can pull a mark far out, and the centre too.", "The shares of the highest filled and the lowest empty state are means over any states that are degenerate with them. Those within 0.3 eV can differ, since a flatter band nearby can outweigh that state.", "The rest of the states lies in shells that aren't named, such as most elements' outer s, or in no orbital, as between the atoms.", "These states are calculated without spin–orbit coupling, which would split Br 4p.", "The remaining notes are on the crystal's structure and ground state.", "In a crystal of molecules, the gap in r²SCAN+rVV10 was typically 35 to 45% narrower than by G₀W₀ in our tests."], "values": {"filled_shells": {"C 2p": {"electrons_per_atom": 2.7, "centre_eV": -4.82, "lower_mark_eV": -9.2, "upper_mark_eV": -0.9}, "H 1s": {"electrons_per_atom": 0.7, "centre_eV": -5.66, "lower_mark_eV": -9.6, "upper_mark_eV": -3.4}, "O 2p": {"electrons_per_atom": 4.5, "centre_eV": -3.96, "lower_mark_eV": -8.2, "upper_mark_eV": -0.7}, "S 3p": {"electrons_per_atom": 2.7, "centre_eV": -5.02, "lower_mark_eV": -8.5, "upper_mark_eV": -0.6}, "Br 4p": {"electrons_per_atom": 5.0, "centre_eV": -2.47, "lower_mark_eV": -5.6, "upper_mark_eV": -0.9}, "Cl 3p": {"electrons_per_atom": 5.1, "centre_eV": -2.96, "lower_mark_eV": -6.3, "upper_mark_eV": -1.2}}, "shares_within_0.3_eV_of_the_valence_band_top_percent": {"C 2p": 55, "O 2p": 19, "S 3p": 9, "Cl 3p": 7, "Br 4p": 3, "H 1s": 2, "the rest": 6}, "shares_within_0.3_eV_of_the_conduction_band_bottom_percent": {"C 2p": 83, "H 1s": 2, "S 3p": 2, "O 2p": 2, "Br 4p": 1, "the rest": 9}, "shares_of_the_highest_filled_state_percent": {"C 2p": 74, "O 2p": 9, "Cl 3p": 6, "S 3p": 4, "H 1s": 2, "Br 4p": 1, "the rest": 3}, "shares_of_the_lowest_empty_state_percent": {"C 2p": 83, "H 1s": 3, "O 2p": 2, "S 3p": 1, "Br 4p": 1, "the rest": 10}}, "structure": {"cell": {"a": 6.356, "b": 9.67, "c": 11.663, "alpha": 99.69, "beta": 91.28, "gamma": 104.35}, "sites": [["C", "2i", 0.0159, 0.4392, 0.2924], ["C", "2i", 0.0513, 0.9789, 0.8322], ["C", "2i", 0.0737, 0.2321, 0.8894], ["C", "2i", 0.1434, 0.7969, 0.0854], ["C", "2i", 0.1728, 0.122, 0.8483], ["C", "2i", 0.1678, 0.0507, 0.1451], ["C", "2i", 0.1699, 0.3771, 0.3496], ["C", "2i", 0.2651, 0.9407, 0.1032], ["C", "2i", 0.3032, 0.2923, 0.3061], ["C", "2i", 0.3399, 0.3362, 0.5014], ["C", "2i", 0.3525, 0.8072, 0.4673], ["C", "2i", 0.4072, 0.3367, 0.6146], ["C", "2i", 0.418, 0.2642, 0.4037], ["C", "2i", 0.4238, 0.8097, 0.5811], ["C", "2i", 0.4355, 0.7373, 0.3705], ["H", "2i", 0.032, 0.5513, 0.3347], ["H", "2i", 0.0469, 0.4354, 0.2006], ["H", "2i", 0.1284, 0.8916, 0.8043], ["H", "2i", 0.1527, 0.6214, 0.703], ["H", "2i", 0.2164, 0.7104, 0.0495], ["H", "2i", 0.3431, 0.1479, 0.8303], ["H", "2i", 0.3422, 0.3922, 0.6884], ["H", "2i", 0.3594, 0.8672, 0.654], ["H", "2i", 0.3726, 0.7394, 0.2839], ["H", "2i", 0.4341, 0.9675, 0.0825], ["O", "2i", 0.1885, 0.4036, 0.4683], ["O", "2i", 0.4501, 0.766, 0.8664], ["S", "2i", 0.3198, 0.2365, 0.1563], ["Br", "2i", 0.246, 0.4266, 0.9162], ["Cl", "2i", 0.1493, 0.8924, 0.4432]], "relaxed_in": "r²SCAN+rVV10", "starting_structure": "a measured one from the Crystallography Open Database"}, "ground_state": {"method": "r²SCAN+rVV10", "program": "our DFT code", "energy_above_hull_meV_per_atom": 270, "magnetic_order": "none"}, "run_times": {"this_property": ["Our DFT code, r²SCAN+rVV10 single point with density of states (60 atoms, 36 k-points, 270-point k-mesh for the density of states): 2.1 min on 16 vCPUs (Intel Xeon)."]}}